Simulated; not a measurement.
{"material": "In₀.₀₆₂₅Ga₀.₉₃₇₅N/Al₀.₁₈₇₅Ga₀.₈₁₂₅N on Al₀.₅Ga₀.₅N(0001)", "family": "junctions of wurtzite nitrides and oxides", "design": {"substrate": "Al0.5Ga0.5N", "face": "0001", "first": "In0.0625Ga0.9375N", "second": "Al0.1875Ga0.8125N"}, "junction": "In₀.₀₆₂₅Ga₀.₉₃₇₅N/Al₀.₁₈₇₅Ga₀.₈₁₂₅N on Al₀.₅Ga₀.₅N(0001)", "substrate": "Al0.5Ga0.5N", "face": "0001", "method": "VASP. Each layer is strained to the substrate's lattice and relaxed in r²SCAN+rVV10. Its band edges are HSE06's, plus the shift that spin–orbit coupling gives the valence edge in r²SCAN. A superlattice of the two, relaxed in r²SCAN, lines them up. An alloy's conduction edge is the centre of its lowest unfolded valley.", "check_against_measurements": {"summary": "Against ten measured wurtzite junctions, all with GaN or ZnO as one side, changes in the barrier for holes were worse than predicting none. That comes from ScAlN on GaN, which missed a second-hand value (Jin et al., 2020, as quoted by Lonergan et al., 2026) by 0.79 eV. Our DFT code gives the same barrier within 0.01, and the cause is unchecked. Scandium was left out of these rules after that was seen. The other nine missed by 0.07 on average, where their measured barriers average only 0.11 and none is over 0.25, so they miss the bar too. Of four barriers for electrons, two came out at about half the measured value, and one at over twice it. Larger barriers are unchecked, and the gaps weren't scored.", "properties": {"barrier for electrons": {"bar": "missed, with only four measured junctions against the six needed, which were 0.18 eV off on barriers that average 0.33", "least_change_taken_as_resolved": "0.35 eV"}, "barrier for holes": {"bar": "missed, with an error in a change of 0.25 eV, or 0.09 without one junction with scandium, where predicting no change has 0.17 and the bar is half of that", "least_change_taken_as_resolved": "0.35 eV"}}, "failed": {"barrier for holes, counting one junction with scandium, which was then left out of the family": "an error in a change of 0.25 eV, against a bar of 0.09 and 0.17 for predicting no change"}}, "limits": "The atoms are at rest and the interfaces abrupt. Each layer is taken as coherent and uniform, whether or not it could be grown so. This method's gaps are mostly too small, by up to about 0.3 eV in cubic III–V compounds, 0.5 in cubic II–VI ones and 0.9 in ZnO, so it can close a narrow gap that is really open. On this polar face the layers' polarisation gives them fields. The barriers are the steps at the interfaces, without those. An alloy's small cell can split its top valence bands without any strain, which lifts its valence edge. The small cell also mixes the valleys, so the conduction edge can lie 0.3 eV above the cell's lowest level, and is then uncertain by about 0.1. The line-up is the mean over two cuts of the alloy's cell, of which the first is shown.", "definition": "A barrier is the step in energy that a carrier meets in passing from the first layer into the second, as the mean of the superlattice's two interfaces. For electrons it is the second layer's conduction edge less the first's, and for holes the first layer's valence edge less the second's.", "barriers_eV": {"HSE06": {"electrons": 0.415, "holes": 0.237}, "HSE06 with spin–orbit coupling": {"electrons": 0.415, "holes": 0.236}}, "alignment_as_calculated": "of type I, with both carriers in the first layer, though its smaller barrier is near enough to zero for the method's error to change the type", "fields_along_0001_in_the_superlattices_layers_MV_per_cm": [-1.6, 1.4], "first_layer": {"material": "In0.0625Ga0.9375N", "cell": "one special quasirandom structure of 32 atoms", "unstrained_a_by_Vegards_law_A": 3.204, "mean_strain_in_plane_percent": -1.94, "strain_along_growth_axis_percent": 1.07, "mean_tensile_stress_in_plane_GPa": -9.0, "mean_bond_lengths_A": {"Ga–N": 1.933, "In–N": 2.079}, "band_gap_eV": {"HSE06": 2.998, "HSE06 with spin–orbit coupling": 2.997}, "HSE06_valleys_above_conduction_edge_eV": {"Γ": [0.0], "U": [2.17, 2.17, 2.17], "K": [2.92], "M": [3.45, 3.45, 3.45]}, "r2SCAN_splitting_of_top_two_valence_bands_by_strain_and_the_cells_low_symmetry_eV": 0.008, "structure_before_relaxing": {"cell_A": [[6.284, 0.0, 0.0], [-3.142, 5.442, 0.0], [0.0, 0.0, 10.551]], "symbols": ["In", "N", "Ga", "N", "Ga", "N", "Ga", "N", "Ga", "N", "Ga", "N", "Ga", "N", "Ga", "N", "Ga", "N", "Ga", "N", "Ga", "N", "Ga", "N", "Ga", "N", "Ga", "N", "Ga", "N", "Ga", "N"], "positions_A": [[-0.0, 1.814, 1.319], [-0.0, 1.814, 3.297], [1.571, 0.907, 3.957], [1.571, 0.907, 0.659], [-0.0, 1.814, 6.594], [-0.0, 1.814, 8.573], [1.571, 0.907, 9.232], [1.571, 0.907, 5.935], [-1.571, 4.535, 1.319], [-1.571, 4.535, 3.297], [-0.0, 3.628, 3.957], [-0.0, 3.628, 0.659], [-1.571, 4.535, 6.594], [-1.571, 4.535, 8.573], [-0.0, 3.628, 9.232], [-0.0, 3.628, 5.935], [3.142, 1.814, 1.319], [3.142, 1.814, 3.297], [4.713, 0.907, 3.957], [4.713, 0.907, 0.659], [3.142, 1.814, 6.594], [3.142, 1.814, 8.573], [4.713, 0.907, 9.232], [4.713, 0.907, 5.935], [1.571, 4.535, 1.319], [1.571, 4.535, 3.297], [3.142, 3.628, 3.957], [3.142, 3.628, 0.659], [1.571, 4.535, 6.594], [1.571, 4.535, 8.573], [3.142, 3.628, 9.232], [3.142, 3.628, 5.935]]}, "structure_after_relaxing": {"cell_A": [[6.284, 0.0, 0.0], [-3.142, 5.442, 0.0], [0.0, 0.0, 10.54]], "symbols": ["In", "N", "Ga", "N", "Ga", "N", "Ga", "N", "Ga", "N", "Ga", "N", "Ga", "N", "Ga", "N", "Ga", "N", "Ga", "N", "Ga", "N", "Ga", "N", "Ga", "N", "Ga", "N", "Ga", "N", "Ga", "N"], "positions_A": [[0.0, 1.814, 1.37], [0.0, 1.814, 3.47], [1.591, 0.896, 4.004], [1.66, 0.856, 0.584], [0.0, 1.814, 6.592], [0.0, 1.814, 8.553], [1.582, 0.901, 9.196], [1.58, 0.902, 5.946], [-1.562, 4.54, 1.312], [-1.566, 4.538, 3.279], [-0.0, 3.651, 4.004], [0.0, 3.731, 0.584], [-1.579, 4.53, 6.599], [-1.582, 4.529, 8.539], [-0.0, 3.641, 9.196], [-0.0, 3.638, 5.946], [3.142, 1.804, 1.312], [3.142, 1.809, 3.279], [4.693, 0.896, 4.004], [4.624, 0.856, 0.584], [3.142, 1.823, 6.599], [3.142, 1.826, 8.539], [4.702, 0.901, 9.196], [4.704, 0.902, 5.946], [1.562, 4.54, 1.312], [1.566, 4.538, 3.279], [3.142, 3.628, 3.946], [3.142, 3.628, 0.657], [1.579, 4.53, 6.599], [1.582, 4.529, 8.539], [3.142, 3.628, 9.233], [3.142, 3.628, 5.9]]}}, "second_layer": {"material": "Al0.1875Ga0.8125N", "cell": "one special quasirandom structure of 32 atoms", "unstrained_a_by_Vegards_law_A": 3.167, "mean_strain_in_plane_percent": -0.79, "strain_along_growth_axis_percent": 0.47, "mean_tensile_stress_in_plane_GPa": -3.5, "mean_bond_lengths_A": {"Al–N": 1.888, "Ga–N": 1.938}, "band_gap_eV": {"HSE06": 3.65, "HSE06 with spin–orbit coupling": 3.648}, "HSE06_valleys_above_conduction_edge_eV": {"Γ": [0.0], "U": [1.83, 1.86, 1.83], "K": [2.52], "M": [2.85, 2.89, 2.85]}, "r2SCAN_splitting_of_top_two_valence_bands_by_strain_and_the_cells_low_symmetry_eV": 0.01, "structure_before_relaxing": {"cell_A": [[6.284, 0.0, 0.0], [-3.142, 5.442, 0.0], [0.0, 0.0, 10.333]], "symbols": ["Al", "N", "Ga", "N", "Ga", "N", "Ga", "N", "Ga", "N", "Ga", "N", "Ga", "N", "Ga", "N", "Al", "N", "Ga", "N", "Ga", "N", "Ga", "N", "Ga", "N", "Al", "N", "Ga", "N", "Ga", "N"], "positions_A": [[-0.0, 1.814, 1.292], [-0.0, 1.814, 3.229], [1.571, 0.907, 3.875], [1.571, 0.907, 0.646], [-0.0, 1.814, 6.458], [-0.0, 1.814, 8.396], [1.571, 0.907, 9.041], [1.571, 0.907, 5.812], [-1.571, 4.535, 1.292], [-1.571, 4.535, 3.229], [-0.0, 3.628, 3.875], [-0.0, 3.628, 0.646], [-1.571, 4.535, 6.458], [-1.571, 4.535, 8.396], [-0.0, 3.628, 9.041], [-0.0, 3.628, 5.812], [3.142, 1.814, 1.292], [3.142, 1.814, 3.229], [4.713, 0.907, 3.875], [4.713, 0.907, 0.646], [3.142, 1.814, 6.458], [3.142, 1.814, 8.396], [4.713, 0.907, 9.041], [4.713, 0.907, 5.812], [1.571, 4.535, 1.292], [1.571, 4.535, 3.229], [3.142, 3.628, 3.875], [3.142, 3.628, 0.646], [1.571, 4.535, 6.458], [1.571, 4.535, 8.396], [3.142, 3.628, 9.041], [3.142, 3.628, 5.812]]}, "structure_after_relaxing": {"cell_A": [[6.284, 0.0, 0.0], [-3.142, 5.442, 0.0], [0.0, 0.0, 10.332]], "symbols": ["Al", "N", "Ga", "N", "Ga", "N", "Ga", "N", "Ga", "N", "Ga", "N", "Ga", "N", "Ga", "N", "Al", "N", "Ga", "N", "Ga", "N", "Ga", "N", "Ga", "N", "Al", "N", "Ga", "N", "Ga", "N"], "positions_A": [[-0.0, 1.812, 1.286], [-0.0, 1.815, 3.171], [1.572, 0.914, 3.854], [1.574, 0.945, 0.691], [0.0, 1.812, 6.459], [0.0, 1.811, 8.404], [1.573, 0.91, 9.063], [1.571, 0.91, 5.8], [-1.573, 4.533, 1.301], [-1.605, 4.515, 3.249], [-0.0, 3.622, 3.866], [0.0, 3.59, 0.668], [-1.578, 4.534, 6.447], [-1.573, 4.538, 8.4], [-0.0, 3.628, 9.05], [0.0, 3.626, 5.811], [3.142, 1.815, 1.297], [3.142, 1.855, 3.192], [4.712, 0.914, 3.854], [4.71, 0.945, 0.691], [3.142, 1.819, 6.448], [3.142, 1.813, 8.394], [4.711, 0.91, 9.063], [4.713, 0.91, 5.8], [1.573, 4.533, 1.301], [1.605, 4.515, 3.249], [3.142, 3.621, 3.859], [3.142, 3.587, 0.663], [1.578, 4.534, 6.447], [1.573, 4.538, 8.4], [3.142, 3.625, 9.052], [3.142, 3.625, 5.753]]}}, "superlattice_before_relaxing": {"cell_A": [[6.284, 0.0, 0.0], [-3.142, 5.442, 0.0], [0.0, 0.0, 31.308]], "symbols": ["In", "N", "Ga", "N", "Ga", "N", "Ga", "N", "Ga", "N", "Ga", "N", "Ga", "N", "Ga", "N", "Ga", "N", "Ga", "N", "Ga", "N", "Ga", "N", "Ga", "N", "Ga", "N", "Ga", "N", "Ga", "N", "In", "N", "Ga", "N", "Ga", "N", "Ga", "N", "Ga", "N", "Ga", "N", "Ga", "N", "Ga", "N", "Al", "N", "Ga", "N", "Ga", "N", "Ga", "N", "Ga", "N", "Ga", "N", "Ga", "N", "Ga", "N", "Al", "N", "Ga", "N", "Ga", "N", "Ga", "N", "Ga", "N", "Al", "N", "Ga", "N", "Ga", "N", "Al", "N", "Ga", "N", "Ga", "N", "Ga", "N", "Al", "N", "Ga", "N", "Ga", "N", "Al", "N"], "positions_A": [[0.0, 1.814, 1.37], [-0.0, 1.814, 3.47], [1.591, 0.896, 4.004], [1.66, 0.856, 0.584], [0.0, 1.814, 6.592], [0.0, 1.814, 8.553], [1.582, 0.901, 9.196], [1.58, 0.902, 5.946], [-1.562, 4.54, 1.312], [-1.566, 4.538, 3.279], [-0.0, 3.651, 4.004], [-0.0, 3.731, 0.584], [-1.579, 4.53, 6.599], [-1.582, 4.529, 8.539], [-0.0, 3.641, 9.196], [-0.0, 3.638, 5.946], [3.142, 1.804, 1.312], [3.142, 1.809, 3.279], [4.693, 0.896, 4.004], [4.624, 0.856, 0.584], [3.142, 1.823, 6.599], [3.142, 1.826, 8.539], [4.702, 0.901, 9.196], [4.704, 0.902, 5.946], [1.562, 4.54, 1.312], [1.566, 4.538, 3.279], [3.142, 3.628, 3.946], [3.142, 3.628, 0.657], [1.579, 4.53, 6.599], [1.582, 4.529, 8.539], [3.142, 3.628, 9.233], [3.142, 3.628, 5.9], [0.0, 1.814, 11.91], [-0.0, 1.814, 14.009], [1.591, 0.896, 14.544], [1.66, 0.856, 11.123], [-1.562, 4.54, 11.851], [-1.566, 4.538, 13.819], [-0.0, 3.651, 14.544], [-0.0, 3.731, 11.123], [3.142, 1.804, 11.851], [3.142, 1.809, 13.819], [4.693, 0.896, 14.544], [4.624, 0.856, 11.123], [1.562, 4.54, 11.851], [1.566, 4.538, 13.819], [3.142, 3.628, 14.485], [3.142, 3.628, 11.196], [-0.0, 1.812, 17.095], [-0.0, 1.815, 18.981], [1.572, 0.914, 19.663], [1.574, 0.945, 16.501], [-0.0, 1.812, 22.269], [-0.0, 1.811, 24.213], [1.573, 0.91, 24.873], [1.571, 0.91, 21.61], [-1.573, 4.533, 17.111], [-1.605, 4.515, 19.058], [-0.0, 3.622, 19.676], [-0.0, 3.59, 16.477], [-1.578, 4.534, 22.256], [-1.573, 4.538, 24.209], [-0.0, 3.628, 24.859], [-0.0, 3.626, 21.621], [3.142, 1.815, 17.106], [3.142, 1.855, 19.001], [4.712, 0.914, 19.663], [4.71, 0.945, 16.501], [3.142, 1.819, 22.257], [3.142, 1.813, 24.203], [4.711, 0.91, 24.873], [4.713, 0.91, 21.61], [1.573, 4.533, 17.111], [1.605, 4.515, 19.058], [3.142, 3.621, 19.668], [3.142, 3.587, 16.473], [1.578, 4.534, 22.256], [1.573, 4.538, 24.209], [3.142, 3.625, 24.861], [3.142, 3.625, 21.562], [-0.0, 1.812, 27.427], [-0.0, 1.815, 29.313], [1.572, 0.914, 29.995], [1.574, 0.945, 26.833], [-1.573, 4.533, 27.443], [-1.605, 4.515, 29.391], [-0.0, 3.622, 30.008], [-0.0, 3.59, 26.809], [3.142, 1.815, 27.438], [3.142, 1.855, 29.333], [4.712, 0.914, 29.995], [4.71, 0.945, 26.833], [1.573, 4.533, 27.443], [1.605, 4.515, 29.391], [3.142, 3.621, 30.0], [3.142, 3.587, 26.805]]}, "superlattice_after_relaxing": {"cell_A": [[6.284, 0.0, 0.0], [-3.142, 5.442, 0.0], [0.0, 0.0, 31.308]], "symbols": ["In", "N", "Ga", "N", "Ga", "N", "Ga", "N", "Ga", "N", "Ga", "N", "Ga", "N", "Ga", "N", "Ga", "N", "Ga", "N", "Ga", "N", "Ga", "N", "Ga", "N", "Ga", "N", "Ga", "N", "Ga", "N", "In", "N", "Ga", "N", "Ga", "N", "Ga", "N", "Ga", "N", "Ga", "N", "Ga", "N", "Ga", "N", "Al", "N", "Ga", "N", "Ga", "N", "Ga", "N", "Ga", "N", "Ga", "N", "Ga", "N", "Ga", "N", "Al", "N", "Ga", "N", "Ga", "N", "Ga", "N", "Ga", "N", "Al", "N", "Ga", "N", "Ga", "N", "Al", "N", "Ga", "N", "Ga", "N", "Ga", "N", "Al", "N", "Ga", "N", "Ga", "N", "Al", "N"], "positions_A": [[0.0, 1.811, 1.387], [0.0, 1.815, 3.486], [1.591, 0.896, 4.011], [1.661, 0.859, 0.602], [-0.0, 1.815, 6.596], [-0.0, 1.815, 8.56], [1.582, 0.901, 9.199], [1.581, 0.902, 5.956], [-1.57, 4.537, 1.312], [-1.57, 4.538, 3.285], [-0.0, 3.653, 4.008], [0.0, 3.727, 0.611], [-1.578, 4.531, 6.606], [-1.581, 4.529, 8.548], [-0.0, 3.641, 9.202], [-0.0, 3.64, 5.953], [3.142, 1.813, 1.318], [3.142, 1.813, 3.289], [4.693, 0.896, 4.011], [4.623, 0.859, 0.602], [3.142, 1.824, 6.606], [3.142, 1.827, 8.548], [4.702, 0.901, 9.199], [4.703, 0.902, 5.956], [1.57, 4.537, 1.312], [1.57, 4.538, 3.285], [3.142, 3.63, 3.957], [3.142, 3.625, 0.616], [1.579, 4.531, 6.606], [1.581, 4.529, 8.548], [3.142, 3.629, 9.239], [3.142, 3.629, 5.912], [0.0, 1.813, 11.914], [0.0, 1.811, 14.015], [1.593, 0.898, 14.552], [1.659, 0.856, 11.13], [-1.562, 4.541, 11.857], [-1.567, 4.54, 13.829], [-0.0, 3.649, 14.542], [-0.0, 3.73, 11.134], [3.142, 1.803, 11.853], [3.142, 1.807, 13.82], [4.691, 0.898, 14.552], [4.625, 0.856, 11.13], [1.562, 4.541, 11.857], [1.567, 4.54, 13.829], [3.142, 3.625, 14.486], [3.142, 3.629, 11.206], [0.0, 1.812, 17.077], [0.0, 1.814, 18.964], [1.57, 0.914, 19.654], [1.583, 0.939, 16.504], [0.0, 1.811, 22.263], [0.0, 1.811, 24.205], [1.572, 0.909, 24.868], [1.57, 0.909, 21.599], [-1.578, 4.53, 17.113], [-1.608, 4.513, 19.055], [0.0, 3.619, 19.667], [-0.0, 3.602, 16.483], [-1.577, 4.534, 22.25], [-1.572, 4.538, 24.2], [-0.0, 3.627, 24.857], [0.0, 3.624, 21.61], [3.142, 1.818, 17.106], [3.142, 1.859, 18.996], [4.714, 0.914, 19.654], [4.701, 0.939, 16.504], [3.142, 1.817, 22.251], [3.142, 1.812, 24.194], [4.712, 0.909, 24.868], [4.714, 0.909, 21.599], [1.578, 4.53, 17.113], [1.608, 4.513, 19.055], [3.142, 3.62, 19.671], [3.142, 3.585, 16.441], [1.577, 4.534, 22.25], [1.572, 4.538, 24.2], [3.142, 3.625, 24.851], [3.142, 3.624, 21.559], [-0.0, 1.812, 27.431], [0.0, 1.815, 29.321], [1.585, 0.908, 29.982], [1.572, 0.946, 26.827], [-1.577, 4.531, 27.435], [-1.613, 4.511, 29.377], [0.0, 3.637, 29.994], [-0.0, 3.589, 26.805], [3.142, 1.819, 27.429], [3.142, 1.864, 29.318], [4.699, 0.908, 29.982], [4.712, 0.946, 26.827], [1.577, 4.531, 27.435], [1.613, 4.511, 29.377], [3.142, 3.62, 30.011], [3.142, 3.587, 26.788]]}, "run_times": ["r²SCAN+rVV10 relaxation of a strained layer in VASP, 2 runs (32 atoms): 946 to 2,128 s each on 16 vCPUs (AMD EPYC, Intel Xeon).", "r²SCAN and HSE06 levels of a strained layer in VASP, 2 runs (32 atoms): 2,833 to 4,933 s each on 16 vCPUs (AMD EPYC).", "r²SCAN levels of a strained layer, without and with spin–orbit coupling, in VASP, 2 runs (32 atoms): 934 to 1,454 s each on 16 vCPUs (AMD EPYC).", "r²SCAN relaxation of the superlattice in VASP, 2 runs (96 atoms): 1,556 to 2,178 s each on 60 vCPUs (AMD EPYC, Intel Xeon)."]}